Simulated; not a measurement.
{"formula": "Ba2RhTaO6", "space_group": "P6_3/mmc", "property": "electronic permittivity and Born charges", "method": {"name": "HSE06 perturbation theory, with the ions held, on the structure from r²SCAN", "program": "dft", "known_error": "In our tests of HSE06 on 19 crystals without moments, the electronic permittivity was typically 2% from the measured one, and at worst 35% too low."}, "notes": ["The indices and the reflectance, at normal incidence, hold well below the gap and above the vibrations, and the polarisability is by Clausius and Mossotti's relation. A single permittivity is a mean over directions, and the single index and the reflectance follow from the mean electronic permittivity. The principal indices are listed lowest first, and the birefringence is their spread.", "Tensors have x along a and y in the plane of a and b, and a Born tensor is that of the atom at its site's listed position, with a row for each direction of the field. An element's sites are numbered in the structure's order.", "The structure's stability wasn't tested in HSE06.", "The values leave out spin–orbit coupling.", "The remaining notes are on the crystal's structure and ground state.", "In our tests on compounds of Rh, Ir, Pd, Pt or Au with oxygen or a halogen, the gap in r²SCAN was typically 30 to 50% narrower than HSE06's, which may itself be too wide."], "structure": {"cell": {"a": 5.759, "c": 19.156}, "sites": [["Ba", "2a", 0, 0, 0], ["Ba", "2c", "1/3", "2/3", 0.25], ["Ba", "4f", "1/3", "2/3", 0.6399], ["Rh", "4e", 0, 0, 0.1795], ["Ta", "4f", "1/3", "2/3", 0.0627], ["O", "6g", 0.5, 0, 0], ["O", "6h", 0.8487, 0.6974, 0.25], ["O", "12k", 0.1716, 0.3432, 0.1186]], "relaxed_in": "r²SCAN", "starting_structure": "a guess, made by putting other elements into another crystal's structure, and relaxing or resizing it with learned potentials"}, "values": {"electronic_permittivity": 4.9, "refractive_index": 2.21, "principal_refractive_indices": [2.182, 2.182, 2.272], "birefringence": 0.09, "reflectance_below_the_gap": 0.142, "electronic_polarisability_Å3_per_formula_unit": 18.6, "electronic_permittivity_tensor": [[4.76, 0, 0], [0, 4.76, 0], [0, 0, 5.16]], "born_charges_e": [{"site": "Ba1", "mean": 2.88, "tensor": [[2.84, 0, 0], [0, 2.84, 0], [0, 0, 2.97]]}, {"site": "Ba2", "mean": 2.75, "tensor": [[2.83, 0, 0], [0, 2.83, 0], [0, 0, 2.61]]}, {"site": "Ba3", "mean": 3.02, "tensor": [[3.16, 0, 0], [0, 3.16, 0], [0, 0, 2.74]]}, {"site": "Rh", "mean": 2.17, "tensor": [[1.86, 0, 0], [0, 1.86, 0], [0, 0, 2.79]]}, {"site": "Ta", "mean": 7.61, "tensor": [[7.56, 0, 0], [0, 7.56, 0], [0, 0, 7.7]]}, {"site": "O1", "mean": -3.16, "tensor": [[-1.96, 0, 0], [0, -4.19, 1.73], [0, 2.13, -3.32]]}, {"site": "O2", "mean": -2.03, "tensor": [[-1.29, 0, 0], [0, -2.71, 0], [0, 0, -2.09]]}, {"site": "O3", "mean": -2.61, "tensor": [[-1.56, 0, 0], [0, -3.64, 1.39], [0, 1.48, -2.63]]}]}, "ground_state": {"method": "r²SCAN", "program": "dft", "energy_above_hull_meV_per_atom": 0, "magnetic_order": "none"}, "run_times": {"this_property": ["HSE06 single point (40 atoms, 9 k-points): 46 s on 16 vCPUs (Intel Xeon).", "HSE06 DFPT permittivity and Born charges with their ground state (40 atoms, 9 k-points): 6.4 min on 32 vCPUs (Intel Xeon).", "Together these used 3.6 vCPU-hours."]}}